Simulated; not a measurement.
{"formula": "Sm4GaSbS9", "space_group": "Aea2", "property": "relaxed structure and ground state", "method": {"name": "SCAN", "program": "VASP 6.6.1", "in_general": "The crystal is relaxed with density functional theory in VASP, a plane-wave PAW code, using SCAN, a meta-GGA functional, with spin. DFT starts from a learned potential's guess (PET-MAD or PET-OMat) where that lies near the starting structure, and from the starting structure too where the guess goes far. A few collinear magnetic orders are tried wherever a moment survives, and the relaxation keeps the starting symmetry unless such an order lowers it. All this is at 0 K, for perfectly ordered crystals, without zero-point energy, spin–orbit coupling, a Hubbard U or long-range dispersion forces. VASP gives the energies, forces and stresses, and our own optimiser moves the atoms and the cell, with the stress corrected for the finite cutoff.", "caveats": ["Sm's empty 4f level may really lie below the conduction band, and narrow the gap.", "Holding 4f in the core can leave false steps in formation energy against La and Lu, which keep it in the valence. We haven't measured them in SCAN. A frozen 4f shell overstates the lanthanides' contraction. In our r²SCAN tests against measured cells, insulators' volumes were typically 2% too large with Pr or Nd and 1 to 2% too small with Dy to Tm, against 0.5% too large with Y, La or Lu.", "Our PAW files hold the 4f electrons of Sm in the core, as those of a trivalent ion, so its 4f moments and levels are left out unless a method treats that shell by name."]}, "notes": ["Sm is calculated as trivalent, with its 4f electrons held in the core, so their moment and levels are left out.", "Holding 4f in the core can leave false steps in formation energy against La and Lu, which keep it in the valence. We haven't measured them in SCAN. A frozen 4f shell overstates the lanthanides' contraction. In our r²SCAN tests against measured cells, insulators' volumes were typically 2% too large with Pr or Nd and 1 to 2% too small with Dy to Tm, against 0.5% too large with Y, La or Lu. Sm's empty 4f level may really lie below the conduction band, and narrow the gap."], "values": {"volume_Å3_per_atom": 22.86, "density_g_per_cm3": 5.24, "formation_energy_eV_per_atom": -1.784, "band_gap_eV": 2.55, "least_direct_gap_eV": 2.59, "magnetic_order_without_4f_moments": "none"}, "structure": {"cell": {"a": 13.667, "b": 14.043, "c": 14.29}, "sites": [["Sm", "8b", 0.1, 0.1724, 0], ["Sm", "8b", 0.1042, 0.1106, 0.4496], ["Sm", "8b", 0.1837, 0.1662, 0.7179], ["Sm", "8b", 0.1865, 0.3911, 0.4904], ["Ga", "8b", 0.0914, 0.3953, 0.227], ["Sb", "8b", 0.1137, 0.4212, 0.7628], ["S", "4a", 0, 0, 0.0063], ["S", "4a", 0, 0, 0.637], ["S", "8b", 0.0086, 0.1929, 0.82], ["S", "8b", 0.0693, 0.2534, 0.5749], ["S", "8b", 0.0809, 0.0929, 0.2526], ["S", "8b", 0.0999, 0.4095, 0.9342], ["S", "8b", 0.1885, 0.3029, 0.1327], ["S", "8b", 0.1981, 0.4864, 0.3135], ["S", "8b", 0.2454, 0.2332, 0.3852], ["S", "8b", 0.2475, 0.0581, 0.0699]], "relaxed_in": "SCAN", "starting_structure": "a measured one from the Crystallography Open Database", "before_relaxation": {"space_group": "Aea2", "cell": {"a": 13.64, "b": 13.983, "c": 14.166}, "sites": [["Sm", "8b", 0.101, 0.1722, 0], ["Sm", "8b", 0.1038, 0.1119, 0.4441], ["Sm", "8b", 0.1811, 0.1655, 0.7157], ["Sm", "8b", 0.1855, 0.391, 0.4881], ["Ga", "8b", 0.0925, 0.395, 0.2263], ["Sb", "8b", 0.1131, 0.421, 0.7585], ["S", "4a", 0, 0, 0.0058], ["S", "4a", 0, 0, 0.6374], ["S", "8b", 0.0054, 0.195, 0.8206], ["S", "8b", 0.068, 0.2527, 0.5737], ["S", "8b", 0.0819, 0.0933, 0.2454], ["S", "8b", 0.0998, 0.4109, 0.9306], ["S", "8b", 0.1901, 0.3033, 0.1315], ["S", "8b", 0.1982, 0.4878, 0.3125], ["S", "8b", 0.2464, 0.2344, 0.3826], ["S", "8b", 0.2498, 0.0571, 0.0682]]}}, "measured": ["Measured at an unlisted temperature: a = 13.640 Å, b = 13.983 Å and c = 14.166 Å (Chen et al., Journal of the American Chemical Society, 2011; COD 4105840). The relaxed volume is 1.5% larger. In the measured cell, the relaxed fractional coordinates put every atom within 0.08 Å of its measured place."], "notes_on_the_results": {"notes": ["Relaxed Sm₄GaSbS₉: space group Aea2, 60 atoms in the primitive cell, 22.86 Å³ per atom, 5.24 g/cm³", "Neighbours: Sm1 has 7 S (6 at 2.75 to 2.90 and 1 at 3.46 Å) [1 more S at 3.79 Å]. Sm2 has 7 S (6 at 2.73 to 2.84 and 1 at 3.41 Å) [2 more S at 3.66 to 3.76 Å]. Sm3 has 8 S (6 at 2.75 to 2.88 and 2 at 3.41 to 3.62 Å). Sm4 has 7 S at 2.74 to 3.04 Å [1 more S at 3.80 Å]. Ga has 4 S at 2.27 to 2.32 Å [GaS₄ tetrahedron, angles 105 to 112°]. Sb has 4 S (2 at 2.46, 1 at 2.67 and 1 at 2.82 Å) [SbS₄, all to one side, with angles of 81 to 161°]. S1 has 4 Sm (2 at 2.78 and 2 at 2.98 Å). S2 has 2 Ga at 2.32 Å (113° apart) and 4 Sm (2 at 3.41 and 2 at 3.62 Å). S3 has 1 Ga at 2.27 Å and 2 Sm at 2.83 and 2.87 Å. S4, S9 and S10 have 4 Sm at 2.73 to 2.85 Å. S5 has 2 Sb at 2.46 and 2.67 Å and 2 Sm at 2.84 and 3.41 Å. S6 has 1 Sb at 2.46 Å and 4 Sm (3 at 2.81 to 3.04 and 1 at 3.46 Å). S7 has 1 Ga at 2.29 Å and 3 Sm (1 at 2.87, 1 at 2.90 and 1 at 2.93 Å). S8 has 1 Ga at 2.30 Å, 1 Sb at 2.82 Å and 2 Sm at 2.87 and 2.88 Å. The shortest Sm–Sb distance is 3.76 Å, Sb–Sb 3.82 Å, Ga–Ga 3.86 Å and Sm–Ga 3.86 Å.", "Formation energy: −1.784 eV per atom, from rhombohedral Sm (space group R-3m), α-Ga (space group Cmce), rhombohedral Sb (space group R-3m) and orthorhombic S₈ (space group Fddd).", "Magnetism: no moments survive from a start with parallel spins. Sm's 4f moment is left out, since its 4f electrons are held in the core.", "Band gap (SCAN): 2.55 eV, indirect, from a point near k = (0.33, 0, 0) to the zone-boundary point k = (0, 0, 1). The least direct gap is 2.59 eV, at a point near k = (0.25, 0, 0.11). Here k is in the reciprocal axes of the conventional cell."]}, "run_times": {"this_calculation": ["The learned potential PET-OMat, first guess at the structure, which DFT may not use (60 atoms): 10 s on 4 vCPUs (AMD EPYC).", "VASP, SCAN single point (60 atoms, 4 k-points, spin-polarised, light settings): 45 min on 16 vCPUs (AMD EPYC).", "VASP, SCAN single point (60 atoms, 3×3×3 k-mesh): 33 min on 32 vCPUs (Intel Xeon).", "The learned potential PET-OMat, finite-difference Hessian to precondition DFT's relaxation (60 atoms): 18 s on 4 vCPUs (AMD EPYC).", "VASP, SCAN relaxation (60 atoms, 4 k-points, 11 steps): 2.6 h on 32 vCPUs (AMD EPYC).", "VASP, SCAN single point with band energies (60 atoms, 8 k-points, bands at 84 k-points): 1.7 h on 32 vCPUs (AMD EPYC).", "Together these used 168 vCPU-hours."]}}